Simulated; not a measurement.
{"formula": "Ti4VBi2", "space_group": "I4/mcm", "property": "electric field gradients and quadrupole couplings", "method": {"name": "r²SCAN", "program": "dft", "known_error": "In our tests on 74 crystals, 83 quadrupole couplings of various elements lay typically 10% from the measured ones, and within 25% four times in five, though small ones can be far off."}, "notes": ["The gradients are for atoms at rest. Vzz is the tensor's principal value of largest size. A coupling is the size of eQVzz/h, for the isotope's tabulated quadrupole moment Q (Stone, IAEA, INDC(NDS)-0833, 2021, and for Bi arXiv:2503.19488). The gradients are calculated with harder PAW data than usual, which can change the gradients at elements other than Bi by about a tenth.", "Spin–orbit coupling is left out, which can move the gradients at and beside Bi. In our tests it moved some heavy elements' by next to nothing, and Bi's in Bi₂Se₃ by over half."], "caution": "Some of these results are doubtful; see the notes after them.", "structure": {"cell": {"a": 10.557, "c": 5.152}, "sites": [["Ti", "16k", 0.0801, 0.195, 0], ["V", "4a", 0, 0, 0.25], ["Bi", "8h", 0.1416, 0.6416, 0]], "relaxed_in": "r²SCAN", "starting_structure": "a calculated one, made by putting other elements into a structure from the Materials Project or the Crystallography Open Database and relaxing it with the learned potential PET-OMat"}, "values": {"sites": {"Ti": {"Vzz_1e21_V_per_m2": 1.64, "asymmetry": 0.31, "isotope": "49Ti", "quadrupole_coupling_size_MHz": 9.81, "highest_NQR_line_MHz": 2.08}, "V": {"Vzz_1e21_V_per_m2": -1.88, "asymmetry": 0.0, "isotope": "51V", "quadrupole_coupling_size_MHz": 2.37, "highest_NQR_line_MHz": 0.507}, "Bi": {"Vzz_1e21_V_per_m2": 26.2, "asymmetry": 0.79, "Vzz_axis": "along c", "isotope": "209Bi", "quadrupole_coupling_size_MHz": 267, "highest_NQR_line_MHz": 42.2}}}, "ground_state": {"method": "r²SCAN", "program": "dft", "energy_above_hull_meV_per_atom": 0, "magnetic_order": "none"}, "notes_on_the_results": {"notes": ["By Löwdin's projections, Bi's p orbital along the axis of Vzz holds 1.26 electrons, and the two across it 1.29 each on average. These counts move charge from anions to cations, so they compare only between sites with like neighbours, and to about 0.03 electron. In our tests an imbalance of under 0.2 electron followed the gradient poorly.", "At Ti and V, a coarser mesh of k-points may change the gradient by up to a quarter, or by 0.04 × 10²¹ V/m² where it is small."]}, "run_times": {"this_property": ["r²SCAN single point with electric field gradients (14 atoms, 648 k-points, 800 eV cutoff): 47 s on 16 vCPUs (AMD EPYC).", "r²SCAN single point with electric field gradients (14 atoms, 320 k-points, 800 eV cutoff): 76 s on 4 vCPUs (AMD EPYC).", "r²SCAN single point (14 atoms, 320 k-points): 52 s on 4 vCPUs (AMD EPYC).", "Together these used 21 vCPU-minutes."]}}